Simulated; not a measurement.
{"formula": "CdInPSe", "space_group": "R3m", "property": "point defect", "of": {"defect": "Li on Cd's site"}, "method": {"name": "DD-RSH-CAM supercell at one k-point, with the atoms held where r²SCAN+rVV10 left them after a search in PBEsol, and corrected for its size", "program": "VASP 6.6.1, with our DFT code for the band gap and the permittivities, and pydefect 0.10.1 for the correction", "known_error": "Four deep acceptors' levels were 0.4 to 1.2 eV deeper than measured."}, "notes": ["Charges from +1 to −1 were calculated, in a supercell of 48 atoms whose images lie 11.2 Å apart. There, at one mean-value k-point, away from Γ, VASP relaxed ten defect structures with PBEsol, and then, with r²SCAN+rVV10, the best at each charge that the defect held. A relaxation stops, often at its first step in the second functional, once it is predicted to gain under 4 meV more in the first or 8 meV in the second, and that gain is counted. One that runs out of steps may have up to 50 meV left. The size correction (after Kumagai and Oba) uses a static permittivity of 11.3 to 11.4 by axis.", "Only the nearest neighbours are listed, so longer bonds may be left out.", "A shallow level's depth isn't the hybrid's own, since the model takes its mass and permittivity from the study in r²SCAN."], "caution": "Some of these results are doubtful; see the notes after them.", "values": {"host_band_gap_eV": 1.56, "stable_charges": [0, -1], "transition_levels": [{"charges": "0/-1", "above_valence_band_eV": 0.05, "below_conduction_band_eV": 1.51, "kind": "shallow acceptor"}]}, "structure": {"cell": {"a": 4.211, "c": 20.953}, "sites": [["Cd", "3a", 0, 0, 0], ["In", "3a", 0, 0, 0.4903], ["P", "3a", 0, 0, 0.1207], ["Se", "3a", 0, 0, 0.6165]], "relaxed_in": "r²SCAN+rVV10", "starting_structure": "a calculated one, made by putting other elements into a structure from the Materials Project or the Crystallography Open Database and relaxing it with the learned potential PET-OMat"}, "ground_state": {"method": "r²SCAN+rVV10", "program": "our DFT code", "energy_above_hull_meV_per_atom": 18, "magnetic_order": "none"}, "notes_on_the_results": {"notes": ["VASP then ran DD-RSH-CAM on two of the defect's structures and on the perfect cell, with the atoms held. Those are the states that were stable in r²SCAN or might become so, and the hybrid hasn't tested any other charge. The valence-band top is the perfect cell's highest level, moved by r²SCAN's step from its k-point to the true top, and the gap of 1.6 eV is DD-RSH-CAM's by our DFT code. DD-RSH-CAM's share of exact exchange falls from 100% at short range to 12% at long range, which is the inverse of the crystal's electronic permittivity, and is half way between at 0.4 Å.", "As the Fermi level rises through the gap, the defect's charge goes from 0 to −1. (0/−1) is shallow: no deeper state of its hole was found, and a hydrogen-like model with a calculated band mass of 0.44 free-electron masses binds it by roughly 0.046 eV. No positive state was found to be stable in the gap.", "Counting from the valence-band top, the study from r²SCAN+rVV10's energies, in HSE06's gap of 1.4 eV, has (0/−1) shallow, about 0.046 eV from the valence-band top by a hydrogen-like model.", "At a charge of −1, it has 1 P at 2.48 Å and 3 Se at 2.50 Å, where Cd had 1 P at 2.53 Å and 3 Se at 2.65 Å.", "In DD-RSH-CAM some of the charge is in a band at a charge of 0, so that state is left out.", "These further numbers aren't settled. A state at a charge of 0 isn't counted, since some of the charge is in a band. If it is counted, then by DD-RSH-CAM's own states, at 0 and −1, (0/−1) lies 0.28 eV above the valence-band top. The energy of so spread a hole depends on the cell. At its one k-point, the perfect crystal's highest filled level lies 0.13 eV below the valence-band top, and the hole gains up to 0.21 eV by exchange with itself.", "The remaining notes are on the crystal's structure and ground state.", "At its size, the gap in r²SCAN+rVV10 is typically 20 to 40% too narrow, by our tests, and can be under half the real one."]}, "run_times": {"this_property": ["Our DFT code, r²SCAN DFPT permittivity and Born charges with their ground state (4 atoms, 242 k-points, 1,323-point k-mesh for the density and further k-points of its own for the field's response): 1.7 min on 4 vCPUs (AMD EPYC).", "Our DFT code, RPA@r²SCAN dielectric matrix at one q-point with its ground state (4 atoms, 4 k-points, 963 empty bands, 150 eV screening cutoff): 8 s on 16 vCPUs (AMD EPYC).", "Our DFT code, DD-RSH-CAM single point (4 atoms, 196 k-points): 35 s on 16 vCPUs (AMD EPYC).", "Our DFT code, DD-RSH-CAM's screened stand-in single point with band energies (4 atoms, 196 k-points, bands at 1 k-point): 43 s on 16 vCPUs (AMD EPYC).", "Our DFT code, r²SCAN single point, 2 runs (4 atoms): 6 s (108 k-points) and 8 s (392 k-points) on 4 vCPUs (AMD EPYC).", "Our DFT code, r²SCAN single point with band energies, 5 runs (4 atoms): from 7 s (242 k-points, bands at 12 k-points) to 17 s (242 k-points, bands at 150 k-points) on 4 vCPUs (AMD EPYC), summing to 50 s.", "Our DFT code, HSE06 single point with band energies (4 atoms, 196 k-points, bands at 1 k-point): 36 s on 16 vCPUs (AMD EPYC).", "Our DFT code, r²SCAN DFPT Γ-point phonons, permittivity and Born charges with their ground state (4 atoms, 242 k-points, 1,323-point k-mesh for the density and further k-points of its own for the field's response): 41 s on 16 vCPUs (AMD EPYC).", "pydefect, finite-size charge corrections, 10 runs: 2 to 3 s each on 4 vCPUs, summing to 26 s.", "Its runs, timed or not, include those on the perfect crystal, and the semilocal search for the defect's structures."]}}